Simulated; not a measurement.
{"material": "amorphous Al₇₅La₁₈Hf₇ oxide", "nominal_atomic_percent": {"Al": 29.59, "Hf": 2.76, "La": 7.1, "O": 60.55}, "how_its_cells_were_made": "The learned potential PET-MAD-S 1.6 cooled 6 melts of about 98 atoms (starting temperature 3100 to 3600 K) at 69 to 79 K/ps, with its pressure corrected to DFT's, to 45% of their starting temperature, and then to 300 K in a few ps. VASP, in r²SCAN+rVV10 without spin, then relaxed each glass's atoms and volume at 0 K. Springs kept the hot anions from pairing. So fast a quench leaves more disorder than a real glass has, and the composition may really crystallise or unmix.", "cell": "Number 3 of 6. One cell's values scatter about the glass's.", "atoms_in_the_cell": {"Al": 29, "Hf": 2, "La": 7, "O": 58}, "structure": {"method": "A learned potential's quench, last relaxed in r²SCAN+rVV10 by our DFT code.", "cubic_cell_side_angstrom": 10.625, "positions_angstrom": {"Al": [[9.8, 0.01, 3.42], [0.74, 9.66, 0.46], [6.0, 3.6, 2.67], [10.34, 1.86, 0.17], [4.11, 4.58, 8.35], [2.19, 3.68, 0.22], [7.15, 4.92, 9.16], [8.62, 1.13, 6.14], [9.68, 7.54, 2.01], [0.63, 5.29, 2.43], [1.08, 1.64, 2.26], [3.28, 3.59, 2.93], [2.01, 1.42, 4.87], [9.31, 8.61, 4.99], [2.49, 7.56, 2.07], [6.52, 2.36, 7.73], [1.34, 4.84, 5.07], [5.02, 8.18, 4.35], [6.64, 8.38, 1.45], [10.41, 7.62, 9.54], [7.86, 7.84, 7.55], [5.84, 10.25, 6.86], [3.43, 10.45, 6.18], [4.97, 5.9, 0.49], [7.48, 1.02, 1.61], [4.01, 3.13, 5.78], [1.93, 8.35, 4.89], [10.01, 4.83, 10.55], [7.79, 5.42, 1.66]], "Hf": [[9.34, 3.0, 3.58], [3.61, 6.73, 6.53]], "La": [[3.77, 8.58, 9.8], [4.08, 10.54, 2.75], [0.8, 2.84, 7.72], [4.54, 1.83, 10.14], [8.77, 5.11, 6.35], [0.55, 9.8, 7.49], [8.24, 10.49, 9.47]], "O": [[2.31, 10.21, 4.53], [9.57, 1.0, 7.6], [9.63, 5.65, 1.69], [8.61, 1.55, 0.4], [1.08, 4.88, 0.74], [6.51, 1.45, 9.21], [1.84, 0.88, 6.68], [0.31, 8.47, 5.52], [0.32, 4.71, 6.59], [7.86, 7.2, 1.92], [2.81, 3.64, 9.18], [0.1, 0.27, 9.92], [5.77, 7.5, 0.17], [6.89, 1.07, 6.55], [10.41, 2.82, 1.88], [3.9, 1.4, 5.34], [7.44, 6.27, 8.11], [7.23, 9.99, 1.02], [4.34, 10.51, 7.77], [7.72, 4.06, 3.0], [10.38, 3.27, 9.73], [4.73, 3.61, 3.97], [0.3, 1.44, 4.04], [3.82, 6.44, 8.49], [8.44, 1.14, 3.09], [5.41, 4.76, 9.67], [2.11, 4.79, 3.31], [1.66, 1.99, 0.55], [5.97, 5.13, 1.73], [10.04, 8.39, 0.5], [3.3, 8.06, 3.63], [9.45, 8.84, 3.25], [5.7, 8.73, 2.87], [2.0, 6.49, 5.34], [4.9, 2.98, 7.48], [3.44, 6.65, 0.93], [5.22, 6.91, 5.47], [2.62, 1.92, 3.08], [8.11, 4.79, 10.62], [6.0, 1.98, 1.89], [9.11, 10.36, 5.2], [3.68, 3.68, 1.22], [0.26, 0.09, 1.92], [8.32, 7.51, 5.87], [3.67, 4.73, 6.58], [2.13, 3.2, 5.39], [6.81, 9.18, 7.79], [7.58, 3.72, 7.91], [0.84, 7.1, 2.57], [9.31, 8.46, 8.4], [10.22, 5.98, 9.27], [4.36, 10.5, 0.45], [1.3, 8.58, 9.42], [2.8, 8.69, 6.52], [2.28, 9.11, 1.23], [10.4, 4.71, 4.04], [5.05, 9.68, 5.35], [8.86, 2.75, 5.52]]}}, "density": {"method": "The volume that VASP's r²SCAN+rVV10 gave after the learned potential's quench.", "known_error": "It was 4% from the measured density (root mean square) in 45 oxide glasses and dense films.", "g_per_cm3": 4.21}, "thermal_conductivity": {"method": "Calculated by the harmonic theory of Allen and Feldman, in r²SCAN+rVV10 without spin, by our plane-wave PAW DFT code. That relaxed the cell's atoms again at its volume, to 0.003 eV/Å, and found its force constants by perturbation theory, at 500 eV and Γ. They were interpolated to 4×4×4 wavevectors, with the long-ranged forces of the Born charges. A mode's diffusivity sums its couplings to the others by the heat flux, and we gave that sum's delta function a Gaussian's standard deviation of 1.4 meV, which is four spacings of the lower half of the modes. The modes have Bose–Einstein statistics, and the structure is frozen at every temperature. Anharmonicity, the long free paths of sound waves, any electrons' heat and a film's interfaces are left out.", "known_error": "It usually reads low, and it failed its check on films. For about 55 bulk oxide glasses at room temperature, it gave a median 0.8 of the measured value, and 0.65 to 1.1 for eight in ten. About a quarter of those were measured as diffusivities, which we multiplied by our own heat capacities. For 19 oxide and nitride films the median was 0.8 too, but that range was 0.5 to 1.6, and it predicted the changes between one laboratory's films no better than assuming none. In–Zn and In–Ga–Zn oxides read 0.45 to 0.75, and no oxide of Hf or Zr could be checked. Other temperatures are nearly unchecked, and the cold values can be much lower still, as Si₃N₄'s was at 100 K.", "at_300_k_w_per_m_k": 1.01, "along_x_y_and_z_at_300_k_w_per_m_k": [1.01, 1.14, 0.885], "by_temperature_w_per_m_k": {"100 K": 0.39, "150 K": 0.608, "200 K": 0.783, "250 K": 0.914, "300 K": 1.01, "400 K": 1.13, "500 K": 1.2, "600 K": 1.25}}, "dielectric_response": {"method": "Perturbation theory in r²SCAN+rVV10 by our DFT code, on a shifted 2×2×2 mesh, with the ions' part from the harmonic modes at Γ. One soft mode can dominate that part in a cell.", "known_error": "These weren't themselves checked against measurements. In 356 oxide cells both constants were a median 2% above those of a method in VASP, whose static constant erred by about 25% against measured oxides. That one was 1.6 to 1.8 times too high for five of nine films with much La or Zr, and only 0.4 to 0.6 of the four highest measured constants, those of Nb₂O₅, SrTa₂O₆, LaLuO₃ and a bismuth borate.", "electronic_dielectric_constant": 3.09, "static_dielectric_constant": 11.2, "mean_born_charges_e": {"Al": 2.75, "Hf": 4.29, "La": 3.91, "O": -1.99}}, "run_times": ["r²SCAN+rVV10 relaxation, perturbation theory with a field and Allen–Feldman sums in our DFT code (96 atoms): 344 s on 16 vCPUs (AMD EPYC)."]}